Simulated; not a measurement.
{"formula": "Ta2VSe6", "space_group": "C2/m", "property": "magnetic moments under pressure", "method": {"name": "r²SCAN+rVV10, from cells of slightly less and more volume with the shape and atoms relaxed, at 0 K", "program": "dft", "known_error": "In our tests of r²SCAN on three strongly magnetic metals, the net moment's fall with pressure was within 12% of the measured one in two of them, but three times too small in YFe₂, and in 29 crystals whose d ln m/d ln V was 1 or more, another meta-GGA found no magnetic order in half, and typically differed by a factor of two in the rest."}, "notes": ["Its molecules, chains or layers are only weakly bound to one another, so the modulus, and any slope per GPa, is rough.", "The values leave out spin–orbit coupling.", "The remaining notes are on the crystal's structure and ground state.", "Without a U, r²SCAN+rVV10 can turn an insulating sulfide or selenide with moments into a metal, as r²SCAN did GaV₄S₈ in our tests, though most such metals had no gap in HSE06 either.", "r²SCAN+rVV10 can give a metal moments that are too large, or that the real one lacks, and can choose the wrong order."], "caution": "The crystal's structure or ground state is in some doubt; see the notes after the results.", "structure": {"cell": {"a": 16.34, "b": 3.529, "c": 7.545, "beta": 108.63}, "sites": [["Ta", "4i", 0.3499, 0, 0.6862], ["V", "2a", 0, 0, 0], ["Se", "4i", 0.1649, 0, 0.0792], ["Se", "4i", 0.1719, 0, 0.577], ["Se", "4i", 0.5059, 0, 0.7521]], "relaxed_in": "r²SCAN+rVV10", "starting_structure": "a calculated one from the Alexandria database"}, "values": {"log_moment_slope_with_log_volume": 0.84, "hydrostatic_bulk_modulus_GPa": 28.1}, "ground_state": {"method": "r²SCAN+rVV10", "program": "dft", "energy_above_hull_meV_per_atom": 0, "magnetic_order": "antiferromagnetic"}, "notes_on_the_results": {"notes": ["With 2% less and more volume (steps of 0.02 in ln V), and the shape and atoms relaxed, in the same magnetic order, the pressure changes by +0.60 and −0.52 GPa, which is a bulk modulus of 28.1 GPa. Each 1% of volume changes a by 0.40%, b by 0.18% and c by 0.55%, and the angles too.", "The integral of the spin density's size, which is 0.32 μB per atom, changes by −2.03% when squeezed and by +1.34% when stretched, so d ln m/d ln V is 0.84.", "The remaining notes are on the crystal's structure and ground state.", "In its magnetic order, a distortion strains the crystal by up to 0.3% and shifts atoms by up to 0.07 Å, which is averaged out in the structure that is given."]}, "run_times": {"this_property": ["r²SCAN+rVV10 relaxation in a fixed cell, 11 runs (18 atoms, 240 k-points, spin-polarised): from 71 s (4 steps) to 5.0 min (7 steps) on 16 vCPUs, summing to 24 min."]}}